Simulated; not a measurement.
{"formula": "Th2CuC2", "space_group": "I4/mmm", "property": "Bader charges", "method": {"name": "r²SCAN, with Bader's analysis of the density", "program": "our DFT code", "known_error": "In our tests on over 100 crystals, our DFT code's and VASP's mean charges of an element differed by 0.01 e in the median, and by about 0.3 e at most, in perchlorates, where our DFT code's match a calculation with all the electrons."}, "notes": ["A Bader charge is not an oxidation state: in a salt it's usually smaller, and in an alloy it also counts how the atoms share the space.", "Our own script averages the atoms' charges, and gives any maximum of the density on a bond between two like atoms of a non-metal or metalloid to those atoms.", "Electrons between the atoms, as in an electride, count as an atom's unless the density has a maximum there.", "The values leave out spin–orbit coupling."], "values": {"mean_charges_e": {"Th": 1.96, "Cu": -0.23, "C": -1.84}, "mean_basin_volumes_Å3": {"Th": 21.2, "Cu": 17.6, "C": 14.9}}, "structure": {"cell": {"a": 3.808, "c": 12.382}, "sites": [["Th", "4e", 0, 0, 0.351], ["Cu", "2a", 0, 0, 0], ["C", "4e", 0, 0, 0.1575]], "relaxed_in": "r²SCAN", "starting_structure": "a calculated one from the Alexandria database"}, "ground_state": {"method": "r²SCAN", "program": "our DFT code", "energy_above_hull_meV_per_atom": 0, "magnetic_order": "none"}, "run_times": {"this_property": ["Our DFT code, r²SCAN single point with Bader charges (5 atoms, 972 k-points): 20 s on 4 vCPUs (Intel Xeon)."]}}